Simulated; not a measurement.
{"formula": "BaCu2SnGe", "space_group": "P4/nmm", "property": "Bader charges", "method": {"name": "r²SCAN, with Bader's analysis of the density", "program": "our DFT code", "known_error": "In our tests on over 100 crystals, our DFT code's and VASP's mean charges of an element differed by 0.01 e in the median, and by about 0.3 e at most, in perchlorates, where our DFT code's match a calculation with all the electrons."}, "notes": ["Sites are numbered by element in the order of the structure's list, and are given only where an element's atoms differ by 0.05 e or more.", "A Bader charge is not an oxidation state: in a salt it's usually smaller, and in an alloy it also counts how the atoms share the space.", "Our own script averages the atoms' charges, and gives any maximum of the density on a bond between two like atoms of a non-metal or metalloid to those atoms.", "Electrons between the atoms, as in an electride, count as an atom's unless the density has a maximum there.", "The values leave out spin–orbit coupling."], "structure": {"origin_choice": 2, "cell": {"a": 4.491, "c": 10.686}, "sites": [["Ba", "2c", 0.25, 0.25, 0.2317], ["Cu", "2a", 0.75, 0.25, 0], ["Cu", "2c", 0.25, 0.25, 0.6468], ["Sn", "2b", 0.75, 0.25, 0.5], ["Ge", "2c", 0.25, 0.25, 0.8873]], "relaxed_in": "r²SCAN", "starting_structure": "a calculated one from the Open Quantum Materials Database"}, "values": {"mean_charges_e": {"Ba": 1.23, "Cu": -0.24, "Sn": -0.17, "Ge": -0.57}, "charges_of_unlike_sites_e": {"Cu1": -0.14, "Cu2": -0.35}, "mean_basin_volumes_Å3": {"Ba": 25.1, "Cu": 17.1, "Sn": 25.7, "Ge": 22.9}}, "ground_state": {"method": "r²SCAN", "program": "our DFT code", "energy_above_hull_meV_per_atom": 71, "magnetic_order": "none"}, "run_times": {"this_property": ["Our DFT code, r²SCAN single point with Bader charges (10 atoms, 384 k-points): 35 s on 4 vCPUs (AMD EPYC)."]}}